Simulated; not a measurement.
{"layers_of": "Co", "formula": "Co", "series": "Only the coverage changes.", "face": "CoSi₂(111)", "about": "Part of a network of reactions for the thermal atomic layer deposition of CoSi2 on itself. The slab was cut from the crystal at rev-vdW-DF2's lattice (a = 5.349 Å), and is 10.7 Å thick, with its lowest 50% of atoms held and Si outermost. In rev-vdW-DF2 it had the lowest surface energy of 18 endings of 9 low-index faces that aren't polar, each in its smallest cell, at chemical potentials midway between those of the film's equilibria with its two neighbouring solids. In rev-vdW-DF2's tests of this slab with Cl, CO and an adatom, a finer k-mesh than the energies' moved an energy of adsorption by up to 0.02 eV (1.6%), a wider cell (where the site was the same) by 0.01 eV (1.2%), and more held layers by 0.09 eV (7.5%), where the percentages are of those energies' mean size.", "method": "Plane-wave PAW DFT in our DFT code. rev-vdW-DF2 made the structures and vibrations, from starts that learned potentials proposed, and r²SCAN+rVV10, optB88-vdW and RPBE are single points on those structures. optB88-vdW is close kin to rev-vdW-DF2, so their agreement shows little. RPBE has no dispersion, so it binds large fragments too weakly, to the slab and to each other. A star marks what is adsorbed. Energies are electronic, with no zero-point energy unless they say so. PET-MAD ran with D3 dispersion. The slab is Co36Si72, with its lowest 54 atoms held, in a cell of 1.12 nm² by 27.5 Å, with a dipole correction. Its k-mesh is 2×2 shifted for structures and 3×3 shifted for energies, which are extrapolated from a Gaussian smearing of 0.2 eV. Each energy had a search for lower electronic states. rev-vdW-DF2's also tested for a magnet, and the other methods have spin only where it found one. But r²SCAN+rVV10, which favours magnets, was tried with spin on this layer in any case. Each layer is the lowest that was found with every copy whole and touching the slab, and with no atom of the slab over about 1.8 Å from its site. It has to repeat with the cell, so an order that doesn't fit is missed. Copies may not come within bonding distance, of about 1.25 single bonds, except by metal, Si or B atoms, or as bare P. Nothing here tests a layer against breaking up, or against a compound of the film.", "known_errors": ["Against 9 binding energies of H, O and small molecules on Ru, Rh and Ir, derived from measurements, the mean absolute error was 0.33 eV (29% of the mean size) in rev-vdW-DF2, 0.49 (43%) in r²SCAN+rVV10, 0.33 (29%) in optB88-vdW and 0.29 (25%) in RPBE. In rev-vdW-DF2, all of them were too strong. RPBE's error is mostly that of NH₃ and two alkanes, which it binds too weakly or not at all. In rev-vdW-DF2, 7 differences between them of over 0.2 eV (0.61 on average) were 25% off, and 100% had the right sign. So rev-vdW-DF2 missed our pass mark (0.2 eV and 25%, with differences under 50% off and 85% right in sign). Trends between faces are barely tested. No measured case had a halogen, a precursor or a large ligand, or was on Mo or a compound.", "Against the 7 densest layers seen in vacuum on Ru and Rh, the mean absolute error was 0.10 of a layer (17% of the mean size) in rev-vdW-DF2, 0.14 (23%) in r²SCAN+rVV10, 0.10 (17%) in optB88-vdW and 0.08 (14%) in RPBE. Ours end where one more molecule binds by under 30 kT, partly at assumed temperatures, and Cl's and Br's were 56% and 31% too dense in rev-vdW-DF2, though slow sticking may limit the measured ones. Against 2 measured falls of binding with coverage on Ru, the mean absolute error was 0.18 eV (41% of the mean size) in rev-vdW-DF2, 0.15 (34%) in r²SCAN+rVV10, 0.18 (40%) in optB88-vdW and 0.07 (16%) in RPBE. So rev-vdW-DF2 met our pass mark (20% in the layers, and 0.2 eV and 50% in the falls). No measured case was of a large ligand, or on Mo or a compound.", "For 42 random fragments and faces, a search twice as long from another seed differed by 0.010 eV a copy on average over 216 counts (4% of their mean change with coverage), and 0.24 at worst, where no atom of the slab had moved by over 0.8 Å. Where one had, it was 0.037 eV a copy on average over 69 counts (11% of their mean change with coverage), and 0.23 at worst.", "In 54 random cases with no spin in the narrower cells, VASP's r²SCAN+rVV10 gave the changes in a copy's mean energy with coverage within 0.011 eV of this program's on average (2.4% of their mean size), and 0.05 eV at worst."], "search": "At each count the learned potential PET-MAD began 64 to 112 relaxations, of ordered and random arrangements and of changes to the lowest. Another learned potential also ranked the lowest, with short anneals. DFT relaxed up to 4 of each count, and a lower one may exist.", "reaction": "Co(solid) → Co*", "how_to_read": "A further copy's energy is the mean for those added since the row before. Structures have z from the clean slab's highest atom. Only the last listed copy vibrates, with everything else still, and it needn't be a typical one.", "clean_face_in_rev-vdW-DF2": {"sides_Å": [[11.35, 0.0], [-5.67, 9.83]], "repeats_of_its_smallest_cell": 9, "work_function_eV": 5.15, "highest_atoms_Å": "Si 0.03 2.17 -1.44; Si -1.86 5.44 -1.44; Si -3.75 8.72 -1.44; Si 3.81 2.17 -1.44; Si 1.92 5.44 -1.44; Si 0.03 8.72 -1.44; Si 7.59 2.17 -1.44; Si 5.70 5.44 -1.44; Si 3.81 8.72 -1.44; Co 1.92 1.08 -0.68; Co 0.03 4.35 -0.68; Co -1.86 7.63 -0.68; Co 5.70 1.08 -0.68; Co 3.81 4.35 -0.68; Co 1.92 7.63 -0.68; Co 9.48 1.08 -0.68; Co 7.59 4.35 -0.68; Co 5.70 7.63 -0.68; Si 11.37 -0.01 0.00; Si 9.48 3.26 0.00; Si 7.59 6.54 0.00; Si 3.80 -0.01 0.00; Si 1.91 3.26 0.00; Si 0.02 6.54 0.00; Si 7.59 -0.01 0.00; Si 5.70 3.26 0.00; Si 3.80 6.54 0.00"}, "layers": [{"copies": 1, "per_nm²": 0.9, "each_further_copy_eV": {"rev-vdW-DF2": -0.24, "r²SCAN+rVV10": -0.29, "optB88-vdW": -0.21, "RPBE": -0.38, "range": "0.17 eV, 61% of their mean size (0.08 eV without RPBE)", "signs": "agree"}, "in_rev-vdW-DF2": {"copies_by_their_bonds": {"Co to 3 Co and 4 Si": 1}, "bonds_to_the_slab_Å": {"Co–Co": "2.50 to 2.51", "Co–Si": "2.18 to 2.29"}, "mean_bader_charge_e": -0.28, "work_function_eV": 5.06, "moment_of_the_cell_μB": 0.86, "largest_move_of_a_slab_atom_Å": 0.18, "the_last_copy's_wavenumbers_cm-1": "209 209 217", "structure_Å": "Co 5.70 5.45 0.61"}}, {"copies": 3, "per_nm²": 2.7, "each_further_copy_eV": {"rev-vdW-DF2": -0.06, "r²SCAN+rVV10": -0.02, "optB88-vdW": -0.03, "RPBE": -0.17, "range": "0.15 eV, of values near zero (0.04 eV without RPBE)", "signs": "too near zero to tell"}, "mean_of_all_copies_eV": {"rev-vdW-DF2": -0.12, "r²SCAN+rVV10": -0.11, "optB88-vdW": -0.09, "RPBE": -0.24}, "in_rev-vdW-DF2": {"copies_by_their_bonds": {"Co to 3 Co and 4 Si": 3}, "bonds_to_the_slab_Å": {"Co–Co": "2.50 to 2.55", "Co–Si": "2.21 to 2.28"}, "to_the_nearest_other_copy_Å": "3.91", "mean_bader_charge_e": -0.3, "work_function_eV": 4.92, "moment_of_the_cell_μB": 2.09, "largest_move_of_a_slab_atom_Å": 0.49, "the_last_copy's_wavenumbers_cm-1": "204 207 220", "structure_Å": "Co -3.83 8.69 0.67; Co 3.80 2.25 0.67; Co 0.09 8.69 0.67"}}, {"copies": 6, "per_nm²": 5.4, "each_further_copy_eV": {"rev-vdW-DF2": 0.09, "r²SCAN+rVV10": 0.34, "optB88-vdW": 0.12, "RPBE": 0.05, "range": "0.29 eV, 193% of their mean size (0.25 eV without RPBE)", "signs": "agree"}, "mean_of_all_copies_eV": {"rev-vdW-DF2": -0.01, "r²SCAN+rVV10": 0.11, "optB88-vdW": 0.02, "RPBE": -0.09}, "in_rev-vdW-DF2": {"copies_by_their_bonds": {"Co to 3 Co and 4 Si": 6}, "bonds_to_the_slab_Å": {"Co–Co": "2.52 to 2.60", "Co–Si": "2.21 to 2.26"}, "to_the_nearest_other_copy_Å": "3.71 to 3.82", "mean_bader_charge_e": -0.36, "work_function_eV": 4.79, "largest_move_of_a_slab_atom_Å": 0.43, "the_last_copy's_wavenumbers_cm-1": "204 219 221", "structure_Å": "Co -3.76 8.63 0.71; Co 3.88 2.22 0.71; Co 1.91 5.49 0.71; Co -0.06 2.22 0.71; Co 0.06 8.70 0.71; Co 3.77 8.70 0.71"}}, {"copies": 9, "per_nm²": 8.1, "each_further_copy_eV": {"rev-vdW-DF2": 0.29, "r²SCAN+rVV10": 0.65, "optB88-vdW": 0.35, "RPBE": 0.27, "range": "0.38 eV, 97% of their mean size (0.36 eV without RPBE)", "signs": "agree"}, "mean_of_all_copies_eV": {"rev-vdW-DF2": 0.09, "r²SCAN+rVV10": 0.29, "optB88-vdW": 0.13, "RPBE": 0.03}, "in_rev-vdW-DF2": {"copies_by_their_bonds": {"Co to 3 Co and 4 Si": 9}, "bonds_to_the_slab_Å": {"Co–Co": "2.58", "Co–Si": "2.24 to 2.25"}, "to_the_nearest_other_copy_Å": "3.78", "mean_bader_charge_e": -0.38, "work_function_eV": 4.68, "largest_move_of_a_slab_atom_Å": 0.26, "the_last_copy's_wavenumbers_cm-1": "202 224 224", "structure_Å": "Co -1.87 5.45 0.76; Co -3.76 8.72 0.75; Co 0.02 2.17 0.76; Co 5.70 5.45 0.76; Co 3.80 8.72 0.76; Co 7.59 2.17 0.75; Co 3.80 2.17 0.76; Co 1.91 5.45 0.75; Co 0.02 8.72 0.76"}}, {"copies": 12, "per_nm²": 10.8, "each_further_copy_eV": {"rev-vdW-DF2": 0.68, "r²SCAN+rVV10": 0.57, "optB88-vdW": 0.67, "RPBE": 0.62, "range": "0.11 eV, 17% of their mean size (0.11 eV without RPBE)", "signs": "agree"}, "mean_of_all_copies_eV": {"rev-vdW-DF2": 0.24, "r²SCAN+rVV10": 0.36, "optB88-vdW": 0.26, "RPBE": 0.17}, "in_rev-vdW-DF2": {"copies_by_their_bonds": {"Co to 3 Co and 4 Si": 9, "Co to 1 Co and 3 Si": 3}, "bonds_to_the_slab_Å": {"Co–Co": "2.38 to 2.60", "Co–Si": "2.19 to 2.58"}, "to_the_nearest_other_copy_Å": "2.36 to 3.74", "contacts_of_bonding_length_between_copies": {"Co–Co": 9}, "mean_bader_charge_e": -0.33, "work_function_eV": 4.5, "moment_of_the_cell_μB": 6.8, "largest_move_of_a_slab_atom_Å": 0.51, "the_last_copy_is_bonded": "Co to 3 Co and 4 Si", "the_last_copy's_wavenumbers_cm-1": "196 229 232", "structure_Å": "Co 0.01 8.73 0.78; Co -1.88 5.45 0.78; Co 0.04 4.34 1.75; Co 3.84 2.15 0.78; Co 5.73 5.43 0.78; Co 1.88 5.46 0.77; Co 0.00 2.19 0.77; Co 7.58 2.18 0.78; Co 9.50 1.07 1.75; Co 3.78 8.74 0.77; Co 1.93 7.62 1.75; Co -3.73 8.70 0.78"}}, {"copies": 15, "per_nm²": 13.5, "mean_of_all_copies_eV": {"rev-vdW-DF2": 0.3, "r²SCAN+rVV10": 0.32, "optB88-vdW": 0.27, "RPBE": 0.25}, "in_rev-vdW-DF2": {"copies_by_their_bonds": {"Co to 3 Co and 4 Si": 9, "Co to 1 Co and 3 Si": 6}, "bonds_to_the_slab_Å": {"Co–Co": "2.43 to 2.57", "Co–Si": "2.20 to 2.37"}, "to_the_nearest_other_copy_Å": "2.40 to 2.41", "contacts_of_bonding_length_between_copies": {"Co–Co": 18}, "mean_bader_charge_e": -0.33, "work_function_eV": 4.69, "moment_of_the_cell_μB": 16.49, "largest_move_of_a_slab_atom_Å": 1.17, "the_last_copy_is_bonded": "Co to 1 Co and 3 Si", "the_last_copy's_wavenumbers_cm-1": "180 191 191", "structure_Å": "Co -1.87 5.35 0.71; Co 3.80 8.63 0.71; Co 3.80 2.08 0.71; Co 1.91 7.63 1.81; Co 1.91 1.08 1.81; Co 7.58 4.36 1.81; Co 0.10 2.22 0.71; Co 5.78 5.50 0.71; Co 0.10 8.77 0.71; Co 1.83 5.50 0.71; Co -3.85 8.77 0.71; Co 7.50 2.22 0.71; Co 0.02 4.36 1.81; Co 5.69 7.63 1.81; Co 5.69 1.08 1.81"}}, {"copies": 18, "per_nm²": 16.1, "mean_of_all_copies_eV": {"rev-vdW-DF2": 0.31, "r²SCAN+rVV10": 0.36, "optB88-vdW": 0.3, "RPBE": 0.26}, "in_rev-vdW-DF2": {"copies_by_their_bonds": {"Co to 3 Co and 4 Si": 9, "Co to 1 Co and 3 Si": 5, "Co to 1 Co and 2 Si": 3, "Co to 1 Si": 1}, "bonds_to_the_slab_Å": {"Co–Co": "2.46 to 2.64", "Co–Si": "2.18 to 2.36"}, "to_the_nearest_other_copy_Å": "2.27 to 2.49", "contacts_of_bonding_length_between_copies": {"Co–Co": 30}, "mean_bader_charge_e": -0.26, "work_function_eV": 4.66, "moment_of_the_cell_μB": 16.94, "largest_move_of_a_slab_atom_Å": 1.66, "the_last_copy_is_bonded": "Co to 1 Si", "the_last_copy's_wavenumbers_cm-1": "175 184 191", "structure_Å": "Co -0.01 8.71 0.69; Co 3.90 8.78 0.83; Co 1.89 5.43 0.69; Co 5.73 1.00 1.87; Co 9.37 1.11 1.91; Co 3.75 4.44 1.87; Co 0.02 4.36 1.88; Co 5.66 7.53 1.91; Co -1.88 7.63 1.87; Co 7.50 2.23 0.69; Co -1.81 5.49 0.66; Co 5.69 5.34 0.68; Co 3.91 2.24 0.73; Co 0.00 2.08 0.85; Co 7.67 4.42 1.91; Co 1.95 1.11 1.98; Co -3.85 8.76 0.85; Co 5.67 9.80 2.23"}}, {"copies": 24, "per_nm²": 21.5, "mean_of_all_copies_eV": {"rev-vdW-DF2": 0.31, "r²SCAN+rVV10": 0.33, "optB88-vdW": 0.32, "RPBE": 0.26}, "in_rev-vdW-DF2": {"copies_by_their_bonds": {"Co to 3 Co and 4 Si": 9, "Co to 1 Si": 7, "Co to 1 Co and 2 Si": 6, "Co to 1 Co and 1 Si": 1, "Co to 1 Co and 3 Si": 1}, "bonds_to_the_slab_Å": {"Co–Co": "2.51 to 2.68", "Co–Si": "2.19 to 2.76"}, "to_the_nearest_other_copy_Å": "2.29 to 2.51", "contacts_of_bonding_length_between_copies": {"Co–Co": 62}, "mean_bader_charge_e": -0.15, "work_function_eV": 4.93, "moment_of_the_cell_μB": 30.12, "largest_move_of_a_slab_atom_Å": 1.27, "the_last_copy_is_bonded": "Co to 1 Co and 2 Si", "the_last_copy's_wavenumbers_cm-1": "136 169 200", "structure_Å": "Co 2.53 3.67 2.38; Co 9.49 5.16 3.01; Co 5.06 3.65 2.37; Co 7.46 6.49 2.36; Co 2.26 7.51 1.98; Co 0.23 6.50 2.45; Co 7.60 2.10 0.80; Co 3.80 2.24 0.85; Co -0.03 2.13 0.70; Co 9.47 1.08 1.91; Co 5.72 1.35 1.96; Co 1.88 1.36 1.92; Co -1.89 5.49 0.75; Co 5.70 5.44 0.85; Co 1.92 5.44 0.82; Co 0.10 8.72 0.98; Co -3.75 8.67 0.92; Co 3.78 8.82 0.73; Co 0.19 4.21 2.00; Co 7.41 4.20 2.04; Co 3.79 5.74 2.39; Co 1.85 9.76 2.38; Co -1.82 7.48 1.99; Co 5.38 7.48 1.99"}}, {"copies": 26, "per_nm²": 23.3, "mean_of_all_copies_eV": {"rev-vdW-DF2": 0.27, "r²SCAN+rVV10": 0.28, "optB88-vdW": 0.28, "RPBE": 0.21}, "in_rev-vdW-DF2": {"copies_by_their_bonds": {"Co to 1 Si": 10, "Co to 3 Co and 4 Si": 8, "Co to 1 Co and 2 Si": 5, "Co to 1 Co and 3 Si": 3}, "bonds_to_the_slab_Å": {"Co–Co": "2.50 to 2.73", "Co–Si": "2.18 to 2.79"}, "to_the_nearest_other_copy_Å": "2.26 to 2.48", "contacts_of_bonding_length_between_copies": {"Co–Co": 75}, "mean_bader_charge_e": -0.13, "work_function_eV": 4.91, "moment_of_the_cell_μB": 32.96, "largest_move_of_a_slab_atom_Å": 1.26, "the_last_copy_is_bonded": "Co to 1 Si", "the_last_copy's_wavenumbers_cm-1": "100 123 195", "structure_Å": "Co -0.73 9.09 3.10; Co 2.07 6.92 1.69; Co 0.06 8.64 0.85; Co -0.01 6.86 2.63; Co 5.76 1.12 1.95; Co 3.74 8.65 0.86; Co 7.63 2.20 0.89; Co -2.04 7.55 1.90; Co 4.45 6.91 2.27; Co 3.75 1.34 3.10; Co 0.72 4.76 1.74; Co 9.59 0.88 1.94; Co 3.27 4.84 1.69; Co 5.69 9.03 2.43; Co -3.28 9.00 3.15; Co 5.17 3.46 2.48; Co 3.75 2.25 0.85; Co -1.75 5.44 0.84; Co -3.86 8.67 0.76; Co 2.17 3.07 2.64; Co 0.07 2.28 0.84; Co 5.60 5.43 0.86; Co 1.75 0.97 1.90; Co 6.90 6.93 2.43; Co 7.47 4.55 1.94; Co 1.81 9.25 2.48"}}], "denser_layers": "The search stopped at our limit of 24 copies a nm². The last rows may lie past any real saturation.", "unevenness": "In rev-vdW-DF2 these counts lie above patches of a thinner and a denser layer: 12 (0.94 eV a cell), 15 (1.47 eV a cell), 18 (1.56 eV a cell), 24 (1.20 eV a cell). Either the copies gather into islands, or the denser layer rebuilds the face, or the cell or the search missed a lower arrangement.", "lower_structures": ["In rev-vdW-DF2, with 15 in the cell, a start in which one of the slab's atoms left its site ended 0.28 eV a cell lower, so that layer is at best metastable.", "In rev-vdW-DF2, with 18 in the cell, a start in which one of the slab's atoms left its site ended 0.69 eV a cell lower, so that layer is at best metastable.", "In rev-vdW-DF2, with 24 in the cell, a start in which one of the slab's atoms left its site ended 0.21 eV a cell lower, so that layer is at best metastable."], "whether_the_methods_agree_on_further_copies": {"margin_eV": 0.05, "on_each_member's_sign": {"agree": 4, "disagree": 0, "too_close_to_tell": 1}, "on_each_pair's_order": {"agree": 9, "disagree": 1}}, "doubts": ["Some of these results are doubtful; see the notes after them."], "notes_on_the_results": {"doubts": ["The layer of 3 has a moment in r²SCAN+rVV10 that differs from rev-vdW-DF2's by over 2 μB, so that energy may include the slab's own magnetism.", "The layer of 6 has a moment in r²SCAN+rVV10 that differs from rev-vdW-DF2's by over 2 μB, so that energy may include the slab's own magnetism.", "The layer of 9 has a moment in r²SCAN+rVV10 that differs from rev-vdW-DF2's by over 2 μB, so that energy may include the slab's own magnetism.", "The layer of 15 has a moment in r²SCAN+rVV10 and RPBE that differs from rev-vdW-DF2's by over 2 μB, so that energy may include the slab's own magnetism.", "The layer of 18 has a moment in r²SCAN+rVV10 and RPBE that differs from rev-vdW-DF2's by over 2 μB, so that energy may include the slab's own magnetism.", "The layer of 24 has a moment in r²SCAN+rVV10 that differs from rev-vdW-DF2's by over 2 μB, so that energy may include the slab's own magnetism.", "The layer of 26 has a moment in r²SCAN+rVV10 that differs from rev-vdW-DF2's by over 2 μB, so that energy may include the slab's own magnetism.", "With 15, 18, 24, 26 in the cell, atoms of the slab move by up to 1.7 Å, which the listed structures don't show. So those energies include a lifting of atoms or a rebuilding of the face, which wasn't searched for itself. They can lie several eV a cell above the lowest, so no further copy's energy is listed between such a row and the next."]}, "run_times": ["a search for a fragment's layers with the learned potential PET-MAD (134 atoms): 1,951 s on 16 vCPUs (AMD EPYC).", "anneals by molecular dynamics, and relaxations with a learned potential, and not DFT, 9 runs (109 to 134 atoms): 95 to 130 s each on one shared H100.", "relaxations with a learned potential, and not DFT, 9 runs (109 to 134 atoms): 1 to 2 s each on one shared H100.", "rev-vdW-DF2 relaxation of a slab in our DFT code, 34 runs (108 to 134 atoms): 32 to 689 s each on 16 vCPUs (AMD EPYC).", "rev-vdW-DF2 single point on a slab in our DFT code, with a search for lower electronic states, 7 runs (109 to 134 atoms): 202 to 557 s each on 32 vCPUs (AMD EPYC).", "r²SCAN+rVV10 single point on a slab in our DFT code, with a search for lower electronic states, 9 runs (109 to 134 atoms): 229 to 2,435 s each on 32 vCPUs (AMD EPYC, Intel Xeon).", "optB88-vdW single point on a slab in our DFT code, with a search for lower electronic states, 7 runs (109 to 134 atoms): 200 to 386 s each on 32 vCPUs (AMD EPYC).", "RPBE single point on a slab in our DFT code, with a search for lower electronic states, 7 runs (109 to 134 atoms): 142 to 324 s each on 32 vCPUs (AMD EPYC).", "rev-vdW-DF2 single point on a slab in our DFT code, with a search for lower electronic states, 4 runs (108 to 117 atoms): 19 to 443 s each on 16 vCPUs (AMD EPYC).", "r²SCAN+rVV10 single point on a slab in our DFT code, with a search for lower electronic states, 3 runs (108 to 117 atoms): 115 to 181 s each on 16 vCPUs (AMD EPYC).", "optB88-vdW single point on a slab in our DFT code, with a search for lower electronic states, 3 runs (108 to 117 atoms): 45 to 67 s each on 16 vCPUs (AMD EPYC).", "RPBE single point on a slab in our DFT code, with a search for lower electronic states, 3 runs (108 to 117 atoms): 34 to 55 s each on 16 vCPUs (AMD EPYC).", "rev-vdW-DF2 force constants of an adsorbate by finite differences in our DFT code, 9 runs (109 to 134 atoms): 113 to 359 s each on 16 vCPUs (AMD EPYC)."]}